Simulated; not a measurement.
{"formula": "C5H10CuO6", "space_group": "P2_1", "property": "magnetic ground state among collinear orders", "method": {"name": "r²SCAN+rVV10", "program": "dft", "known_error": "On insulators without a U in our tests, it told rightly whether a magnet has a net moment or is an antiferromagnet in 124 of 135, missed measured ordered moments by 0.4 μB on average, and gave an order to 9 of 22 that really have none. Its competing phases and elements may have used one too. Put on one zero, their energies agreed within 0.13 meV per atom in nine of ten, but about one magnetic run in fifty ended in another state."}, "notes": ["The moments are spins alone, and a site's is that within a sphere whose radius is about 0.4 of its atom's shortest bond.", "A label such as O1 counts that element's sites, in the structure's order.", "r²SCAN binds monovalent Cu in oxides too weakly against divalent Cu and the metal, by about 0.1 eV for each Cu atom in our test against measurement. So it makes Cu₂O unstable against CuO and Cu, though the real one is stable.", "Without a U, the gap in r²SCAN+rVV10 of a compound with moments on an open d shell can be several times too narrow."], "caution": "Some of these results are doubtful; see the notes after them.", "structure": {"cell": {"a": 7.053, "b": 5.501, "c": 9.532, "beta": 102.99}, "sites": [["Cu", "2a", 0.2146, -0.0165, 0.3969], ["H", "2a", -0.0247, 0.6783, 0.9037], ["H", "2a", 0.0605, 0.6845, 0.1395], ["H", "2a", 0.2333, 0.162, 0.0828], ["H", "2a", 0.1947, 0.5189, 0.2498], ["H", "2a", 0.2255, 0.2055, 0.793], ["H", "2a", 0.2877, 0.22, 0.6239], ["H", "2a", 0.2642, 0.8301, 0.9391], ["H", "2a", 0.3661, 0.5638, 0.8824], ["H", "2a", 0.4745, 0.1983, 0.7818], ["H", "2a", 0.488, 0.3251, 0.0648], ["C", "2a", 0.1172, 0.7786, 0.6445], ["C", "2a", 0.3201, 0.8591, 0.7268], ["C", "2a", 0.3272, 0.1396, 0.7309], ["C", "2a", 0.3684, 0.7613, 0.8799], ["C", "2a", 0.4667, 0.7715, 0.6403], ["O", "2a", 0.0147, 0.6564, 0.7129], ["O", "2a", 0.0557, 0.8337, 0.5146], ["O", "2a", 0.1057, 0.2082, 0.028], ["O", "2a", 0.1657, 0.6875, 0.2263], ["O", "2a", 0.3825, 0.1619, 0.2916], ["O", "2a", 0.4387, 0.8138, 0.5077]], "relaxed_in": "r²SCAN+rVV10", "starting_structure": "a measured one from the Crystallography Open Database"}, "values": {"magnetic_order": "ferromagnetic", "kind_of_order_is_decided_in_this_method": false, "net_moment_μB_per_formula_unit": 1.0, "magnetisation_T": 0.065, "site_moments_μB": {"Cu": 0.69, "O1": 0.06, "O2": 0.06, "O5": 0.05, "O6": 0.06}, "list_of_orders": [{"order": "parallel spins", "energy_meV_per_magnetic_atom": 0}, {"order": "spins opposed in none of the Cu–Cu pairs at 4.82 Å, none at 4.91 Å and all at 7.98 Å", "energy_meV_per_magnetic_atom": 0.0}, {"order": "spins opposed in none of the Cu–Cu pairs at 4.82 Å, all at 4.91 Å and all at 7.98 Å", "energy_meV_per_magnetic_atom": 0.3}, {"order": "spins opposed in none of the Cu–Cu pairs at 4.82 Å, all at 4.91 Å and none at 7.98 Å", "energy_meV_per_magnetic_atom": 0.3}, {"order": "spins opposed in all of the Cu–Cu pairs at 4.82 Å, none at 4.91 Å and none at 7.98 Å", "energy_meV_per_magnetic_atom": 0.5}]}, "ground_state": {"method": "r²SCAN+rVV10", "program": "dft", "energy_above_hull_meV_per_atom": 119}, "notes_on_the_results": {"notes": ["By their coarse meshes of k-points, the list's energies can be several meV off.", "The lowest orders that were compared lie within 1 meV per magnetic atom of each other, so in this method the crystal would order only below about 10 K, if at all, unless other pairs of spins couple more strongly.", "Its volume ends 5% smaller than in the measured structure from which it began. The calculation leaves out thermal and zero-point expansion.", "The magnetic order is undecided, since the lowest states are too close to rank with confidence. One of them has opposed spins and no net moment, and the values are for another.", "This is the lowest state found from 11 collinear starts. The list's distances and energies, per Cu, are from rougher runs with fewer k-points, on the structure relaxed from parallel spins. With the full k-points, and relaxed only where that promised a gain, the best other state lies within 0.1 meV per Cu of it. In the rougher runs, an opposed order at +0.3 meV per Cu has a gap in r²SCAN+rVV10 that is 0.15 eV wider than parallel spins'. The list leaves out further states, from +0.4 up."]}}